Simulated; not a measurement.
{"formula": "C3H14N2O11S2U", "space_group": "P-1", "property": "band gap", "method": {"name": "HSE06, without phonons or spin–orbit coupling, but for the values that name the coupling", "program": "dft", "known_error": ""}, "notes": ["The change that spin–orbit coupling makes to the gap is from HSE06 made self-consistent with it.", "Coordinates of k are in the reciprocal axes of the conventional cell."], "values": {"band_gap_eV": 4.45, "gap_type": "direct", "valence_top_at": "zone-boundary point k = (0.5, 0, 0)", "conduction_bottom_at": "zone-boundary point k = (0.5, 0, 0)", "least_direct_gap_eV": 4.45, "band_gap_with_spin_orbit_eV": 4.18, "least_direct_gap_with_spin_orbit_eV": 4.18}, "structure": {"cell": {"a": 7.299, "b": 7.277, "c": 11.662, "alpha": 92.9, "beta": 106.6, "gamma": 93.25}, "sites": [["N", "2i", 0.0993, 0.2165, 0.4087], ["N", "2i", 0.1106, 0.6986, 0.9171], ["H", "2i", 0.0225, 0.4361, 0.6535], ["H", "2i", 0.0241, 0.8029, 0.5651], ["H", "2i", 0.0141, 0.0582, 0.2451], ["H", "2i", -0.0187, 0.6722, 0.9354], ["H", "2i", 0.1241, 0.5676, 0.2493], ["H", "2i", 0.1172, 0.3754, 0.8006], ["H", "2i", 0.158, 0.8351, 0.9465], ["H", "2i", 0.1716, 0.3404, 0.4469], ["H", "2i", 0.1809, 0.1103, 0.4447], ["H", "2i", 0.208, 0.6138, 0.9647], ["H", "2i", 0.1995, 0.2338, 0.259], ["H", "2i", 0.223, 0.7042, 0.7719], ["H", "2i", 0.4334, 0.507, 0.6664], ["H", "2i", 0.4428, 0.4663, 0.1928], ["U", "2i", 0.4898, 0.122, 0.7534], ["C", "2i", 0.0207, 0.4667, 0.7456], ["C", "2i", 0.0626, 0.2011, 0.2761], ["C", "2i", 0.0836, 0.6671, 0.7849], ["O", "2i", 0.1868, 0.0734, 0.9576], ["O", "2i", 0.1947, 0.8655, 0.4743], ["O", "2i", 0.2364, 0.0922, 0.6943], ["O", "2i", 0.2575, 0.8425, 0.1863], ["O", "2i", 0.2763, 0.3716, 0.0654], ["O", "2i", 0.3161, 0.5689, 0.5247], ["O", "2i", 0.4595, 0.2629, 0.9359], ["O", "2i", 0.4863, 0.125, 0.1203], ["O", "2i", 0.4888, 0.7851, 0.4329], ["O", "2i", 0.4662, 0.452, 0.7443], ["O", "2i", 0.4896, 0.8423, 0.6361], ["S", "2i", 0.3466, 0.2048, 0.0181], ["S", "2i", 0.3669, 0.7647, 0.5152]], "relaxed_in": "r²SCAN+rVV10", "starting_structure": "a measured one from the Crystallography Open Database"}, "ground_state": {"method": "r²SCAN+rVV10", "program": "dft", "energy_above_hull_meV_per_atom": 71, "band_gap_eV": 2.66, "band_gap_with_spin_orbit_eV": 2.36, "magnetic_order": "none"}, "notes_on_the_results": {"notes": ["A uranyl group also absorbs light from about 2.5 eV (Skrodzki et al., 2018, Sci. Rep. 8, 11629), by an excitation within the group, which a band gap leaves out."]}, "run_times": {"this_property": ["HSE06 single point with band energies (66 atoms, 24 k-points, bands at 4 k-points): 10 min on 32 vCPUs (AMD EPYC).", "HSE06 single point with band energies (66 atoms, 12 k-points, bands at 1 k-point): 6.8 min on 16 vCPUs (AMD EPYC).", "HSE06+SOC single point with band energies (66 atoms, 12 k-points, bands at 1 k-point): 1.7 h on 8 vCPUs (AMD EPYC).", "Together these used 21 vCPU-hours."]}}